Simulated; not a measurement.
{"formula": "Li2RhH4", "space_group": "I4/mmm", "property": "optical response and colour of a metal", "method": {"name": "r²SCAN", "program": "dft", "known_error": "In our tests on 21 metals, its reflectance near 633 nm missed the measured one by 4 percentage points in the median, but by 19 to 28 in copper, TiN and AuAl₂, and in an earlier test by 38 in VN."}, "notes": ["The spectrum is that of independent particles, without local fields or spin–orbit coupling. The free electrons' damping isn't calculated, but taken as 0.1 eV. The transitions between bands are smeared by 0.1 eV, and their lifetimes, which would smooth peaks and dips, are left out.", "The lowest plasmon is taken as the first energy at which ε₁ rises through zero with an ε₂ under 2, or under 5 if that zero is sharp. The strongest peak of energy loss can lie far higher."], "values": {"unscreened_plasma_energy_of_free_electrons_eV": 4.83, "least_unscreened_plasma_energy_over_polarisations_eV": 0.34, "polarisation_of_plasmon_and_onset": "across c", "lowest_plasmon_eV": 3.68, "interband_onset_eV": 1.44, "width_of_clear_window_above_plasmon_eV": 1.08, "reflectance_percent": {"450 nm": 50, "550 nm": 53, "633 nm": 39, "650 nm": 35}, "permittivity_at_633_nm": {"ε1": 1.2, "ε2": 9.6}, "dip_in_reflectance": {"wavelength_nm": 720, "reflectance_percent": 27}, "interband_ε2": {"0.5 eV": 0.0, "0.75 eV": 0.0, "1 eV": 0.0, "1.25 eV": 0.03, "1.5 eV": 1.0, "2 eV": 9.8, "3 eV": 1.0, "5 eV": 3.6}, "colour_CIELAB": {"L*": 76, "a*": -9, "b*": 0, "C*": 9}, "sunlight_absorbed_by_an_opaque_piece_percent": 48, "daylight_through_a_10_nm_film_percent": 55, "width_of_hyperbolic_range_eV": 1.27, "absorption_of_a_small_sphere_in_water_um2_per_um3": {"400 to 700 nm": 45, "700 to 1350 nm": 11}, "mean_interband_ε2_from_800_to_2500_nm": 0.16}, "structure": {"cell": {"a": 3.437, "c": 9.903}, "sites": [["Li", "4e", 0, 0, 0.3606], ["Rh", "2a", 0, 0, 0], ["H", "4c", 0, 0.5, 0], ["H", "4e", 0, 0, 0.1681]], "relaxed_in": "r²SCAN", "starting_structure": "a calculated one from the Alexandria database"}, "ground_state": {"method": "r²SCAN", "program": "dft", "energy_above_hull_meV_per_atom": 0, "magnetic_order": "none"}, "notes_on_the_results": {"notes": ["A reflectance is a flat surface's at normal incidence, and the colour is that of its mirror reflection in daylight. They and ε are means over polarisations. The film is free-standing, and the sunlight is AM1.5G. The sphere is far smaller than the wavelength, and a value for a range is a mean over photon energy. The dip is the lowest clear local minimum from 390 to 750 nm, and its place is only rough.", "The crystal is so anisotropic that the film is calculated from the whole tensor of ε, and not from its mean. The film's value is the daylight that passes through flat grains which are much wider than the wavelength, averaged over all their orientations, for unpolarised light that falls face on. A single crystal 10 nm thick would pass 35 to 69%, depending on its orientation. A film whose grains are far smaller than its thickness would pass 52%, by Bruggeman's effective medium. We haven't tested either model of the grains against a measured film, and grains of a size between them can give a value outside both.", "The free electrons' plasma energy is 4.83 eV (5.9 across c and 0.3 along c). The plasmon is given for light polarised across c, where the crystal conducts best. That polarisation's ε₁ first rises through zero at 1.71 eV, but with an ε₂ of 5.5 that is too damped to count as a plasmon. The lowest zero that is sharp, or has little loss, is the plasmon at 3.68 eV. By axis, the lowest plasmons are: 3.68 eV (a zero at 1.71 eV is too damped) across c and none under 8 eV (a zero at 0.11 eV is too damped) along c.", "Up to 8 eV, the mean ε₂ of the transitions between bands has local peaks of 9.8 at 2.0 eV, 4.1 at 4.6 eV and 4.5 at 7.3 eV. For light polarised across c, the ε₂ of the transitions between bands first reaches 1 at 1.44 eV. It stays under 1 from the plasmon up to 4.76 eV, which is a clear window of 1.08 eV.", "At 633 nm, by axis, ε is −1.1 + 14i across c and 5.9 + 0.00i along c. Depending on the polarisation, it reflects 50% across c and 17% along c, a contrast of 32 points by the unrounded values.", "Between 0.5 and 5 eV, a small sphere of it in water absorbs with its most prominent peak at 2.85 eV, where its cross-section for each volume is 100 μm² per μm³ and ε is −3.0 + 1.9i for the polarisation that absorbs most. The sphere's plasmon needs ε₁ near −3.5 and a small ε₂.", "From 0.3 eV, the lowest energy that is looked at, to 1.57 eV the crystal is hyperbolic: ε₁ is negative for one polarisation and positive for another, and in both larger in size than ε₂. The loss matters least at 1.12 eV, where ε is −20 + 2.5i across c and 5.4 + 0.01i along c. Its upper end is set by the negative ε₁, and just beyond it ε is −3.1 + 3.4i across c. The next widest such range is from 2.15 to 3.24 eV."]}, "run_times": {"this_property": ["r²SCAN single point with independent-particle optics (7 atoms, 972 k-points, 486-point k-mesh for the optics, 41 bands, k·p interpolation between the k-points): 22 s on 4 vCPUs (Intel Xeon)."]}}